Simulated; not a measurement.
{"formula": "LiIn2GaI4", "space_group": "P2/m", "property": "orbital make-up of the electronic states", "method": {"name": "r²SCAN+rVV10, with Löwdin's projections of the states", "program": "our DFT code", "known_error": "In our tests on 61 crystals, our DFT code and VASP agreed within 0.05 eV on a centre and 1 point on a share nine times in ten, but another choice of orbitals often changes a share by 10 to 60% of itself, and typically moves a centre by 0.1 eV, or by 0.3 for an early metal's d and 0.7 for a metal's p."}, "notes": ["Our DFT code projects the states on free atoms' orbitals, made orthogonal by Löwdin's method, and our own script averages over energy, so counts and shares are approximate.", "A shell's centre is the mean energy of the middle 80% of its filled states, over all its element's atoms, and its marks are the means around their 10% and 90% points. Its count includes its share of the bonds, so a formally empty shell has one too.", "Energies are from the valence-band top, and states are counted down to −17 eV. A shell may have gaps between its marks, so its centre is a mean and needn't be a level. Weight in a distant band can pull a mark far out, and the centre too.", "The shares of the highest filled and the lowest empty state are means over any states that are degenerate with them. Those within 0.3 eV can differ, since a flatter band nearby can outweigh that state.", "The rest of the states lies in shells that aren't named, such as most elements' outer s, or in no orbital, as between the atoms. Most metals' empty p shells aren't projected on, so their neighbours' counts and shares take in part of that weight.", "These states are calculated without spin–orbit coupling, which would split I 5p and In 5p."], "caution": "The crystal's structure or ground state is in some doubt; see the notes after the results.", "structure": {"cell": {"a": 7.95, "b": 4.548, "c": 8.277, "beta": 108.28}, "sites": [["Li", "1a", 0, 0, 0], ["In", "1f", 0, 0.5, 0.5], ["In", "1g", 0.5, 0, 0.5], ["Ga", "1e", 0.5, 0.5, 0], ["I", "2m", 0.2463, 0, 0.7765], ["I", "2n", 0.2272, 0.5, 0.2162]], "relaxed_in": "r²SCAN+rVV10", "starting_structure": "a calculated one from the Alexandria database"}, "values": {"filled_shells": {"In 5s": {"electrons_per_atom": 1.9, "centre_eV": -3.81, "lower_mark_eV": -5.6, "upper_mark_eV": -1.1}, "In 5p": {"electrons_per_atom": 1.0, "centre_eV": null, "lower_mark_eV": null, "upper_mark_eV": -2.2}, "Ga 4s": {"electrons_per_atom": 1.9, "centre_eV": -4.36, "lower_mark_eV": -6.2, "upper_mark_eV": -1.0}, "Ga 4p": {"electrons_per_atom": 1.2, "centre_eV": null, "lower_mark_eV": null, "upper_mark_eV": -1.8}, "I 5p": {"electrons_per_atom": 5.3, "centre_eV": -3.22, "lower_mark_eV": -5.0, "upper_mark_eV": -1.7}}, "shares_within_0.3_eV_of_the_valence_band_top_percent": {"I 5p": 47, "In 5s": 25, "Ga 4s": 21, "Ga 4p": 3, "In 5p": 2, "the rest": 2}, "shares_within_0.3_eV_of_the_conduction_band_bottom_percent": {"In 5p": 58, "Ga 4p": 19, "I 5p": 8, "In 5s": 1, "the rest": 15}, "shares_of_the_highest_filled_state_percent": {"I 5p": 51, "In 5s": 25, "Ga 4s": 22, "the rest": 1}, "shares_of_the_lowest_empty_state_percent": {"In 5p": 52, "Ga 4p": 29, "I 5p": 2, "the rest": 17}}, "ground_state": {"method": "r²SCAN+rVV10", "program": "our DFT code", "energy_above_hull_meV_per_atom": 87, "magnetic_order": "none"}, "notes_on_the_results": {"notes": ["Part of In 5p lies far down, among the s bands, which pull its lower mark down to −13.3 eV, and can pull its centre too, which comes out at −4.81 eV, so neither is given as a value.", "Part of Ga 4p lies far down, among the s bands, which pull its lower mark down to −13.3 eV, and can pull its centre too, which comes out at −4.85 eV, so neither is given as a value.", "The remaining notes are on the crystal's structure and ground state.", "At its size, the gap in r²SCAN+rVV10 is typically 20 to 40% too narrow, by our tests, and can be under half the real one."]}, "run_times": {"this_property": ["Our DFT code, r²SCAN+rVV10 single point with density of states (8 atoms, 96 k-points, 672-point k-mesh for the density of states): 51 s on 16 vCPUs (Intel Xeon)."]}}